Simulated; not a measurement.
{"formula": "C10H15N5O2", "space_group": "P-1", "property": "band gap under pressure", "method": {"name": "r²SCAN+rVV10, from cells of slightly less and more volume with the shape and atoms relaxed, at 0 K", "program": "dft", "known_error": "In our tests of r²SCAN on nine mostly stiff crystals without moments, the gap's dE/d ln V was on average 1.0 eV from the measured one and its dE/dP 7 meV per GPa, though a soft crystal's error per GPa can be many times that."}, "notes": ["Its molecules, chains or layers are only weakly bound to one another, so the modulus, and any slope per GPa, is rough.", "The remaining notes are on the crystal's structure and ground state.", "In a crystal of molecules, the gap in r²SCAN+rVV10 was typically 35 to 45% narrower than by G₀W₀ in our tests."], "values": {"gap_slope_with_pressure_meV_per_GPa": -137, "gap_slope_with_log_volume_eV": 1.58, "least_direct_gap_slope_with_log_volume_eV": 1.57, "hydrostatic_bulk_modulus_GPa": 11.6}, "structure": {"cell": {"a": 7.683, "b": 8.535, "c": 9.287, "alpha": 69.67, "beta": 72.64, "gamma": 85.24}, "sites": [["C", "2i", -0.0181, 0.221, 0.3182], ["C", "2i", 0.0874, 0.3214, 0.1472], ["C", "2i", 0.1662, 0.3678, 0.6159], ["C", "2i", 0.1674, 0.1889, 0.7234], ["C", "2i", 0.2347, 0.0467, 0.9702], ["C", "2i", 0.2834, 0.0766, 0.0999], ["C", "2i", 0.2804, 0.2586, 0.091], ["C", "2i", 0.3158, 0.7674, 0.2541], ["C", "2i", 0.3237, 0.9504, 0.2232], ["C", "2i", 0.4267, 0.1459, 0.31], ["H", "2i", 0.0469, 0.9063, 0.671], ["H", "2i", 0.0135, 0.3171, 0.0648], ["H", "2i", 0.0561, 0.2135, 0.4042], ["H", "2i", 0.0338, 0.1269, 0.7677], ["H", "2i", 0.0611, 0.4366, 0.6763], ["H", "2i", 0.1485, 0.7213, 0.6467], ["H", "2i", 0.1009, 0.4529, 0.1334], ["H", "2i", 0.1379, 0.3733, 0.5058], ["H", "2i", 0.2067, 0.7092, 0.3642], ["H", "2i", 0.2657, 0.1144, 0.6642], ["H", "2i", 0.2905, 0.7408, 0.1562], ["H", "2i", 0.2978, 0.43, 0.5832], ["H", "2i", 0.3472, 0.3395, 0.9696], ["H", "2i", 0.4116, 0.8957, 0.4318], ["H", "2i", 0.4429, 0.7104, 0.2747], ["O", "2i", 0.2116, 0.9136, 0.956], ["O", "2i", 0.2184, 0.1945, 0.8586], ["N", "2i", 0.381, 0.9868, 0.336], ["N", "2i", 0.3892, 0.272, 0.1912], ["N", "2i", 0.4517, 0.4151, 0.1915], ["N", "2i", 0.4744, 0.6267, 0.6934], ["N", "2i", 0.4874, 0.7945, 0.615]], "relaxed_in": "r²SCAN+rVV10", "starting_structure": "a measured one from the Crystallography Open Database"}, "ground_state": {"method": "r²SCAN+rVV10", "program": "dft", "energy_above_hull_meV_per_atom": 224, "band_gap_eV": 3.11, "magnetic_order": "none"}, "notes_on_the_results": {"notes": ["With 2% less and more volume (steps of 0.02 in ln V), and the shape and atoms relaxed, the pressure changes by +0.25 and −0.21 GPa, which is a bulk modulus of 11.6 GPa. Each 1% of volume changes a by 0.29%, b by 0.34% and c by 0.30%, and the angles too.", "The r²SCAN+rVV10 gap changes by −31 meV when squeezed and by +33 meV when stretched, so dE/d ln V is 1.58 eV and dE/dP is −136.8 meV per GPa.", "The least direct gap changes by −30 meV when squeezed and by +33 meV when stretched, so its dE/d ln V is 1.57 eV and its dE/dP is −136.0 meV per GPa.", "The remaining notes are on the crystal's structure and ground state.", "Its volume ends 11% smaller than in the measured structure from which it began. The calculation leaves out thermal and zero-point expansion."]}, "run_times": {"this_property": ["r²SCAN+rVV10 relaxation in a fixed cell, 11 runs (64 atoms, 80 k-points): from 36 s (1 step) to 2.9 min (10 steps) on 16 vCPUs (Intel Xeon), summing to 21 min.", "r²SCAN+rVV10 single point with band energies, 3 runs (64 atoms, 18 k-points, bands at 61 k-points): 20 to 27 s each on 16 vCPUs (Intel Xeon), summing to 68 s.", "Together these used 5.8 vCPU-hours."]}}